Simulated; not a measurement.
{"formula": "Ca5(AsO4)3F", "space_group": "P-1", "property": "Seebeck coefficient against doping and temperature", "of": {"carriers": "electrons"}, "method": {"name": "Boltzmann equation at a constant relaxation time, on HSE06's bands with spin–orbit coupling, as our own script fitted them to its levels and r²SCAN's", "program": "The DFT code and BoltzTraP2 26.3.1", "known_error": "In our only tests with gaps over 1 eV in r²SCAN, on three oxides and TiCoSb, whose gaps reach 2.2 eV, it fell short of all 14 measured coefficients, typically by a third. Our checks add no k-points between the lines that a note describes, so a value can occasionally be off by several times what they show, above all where many bands cross near an edge, as in a supercell."}, "notes": ["Each mass is that of one parabolic band with as many electrons and the same conductivity or Seebeck coefficient.", "The values without an axis are for grains of all orientations side by side. In so low a symmetry the axes are the conductivity's principal ones, which are found anew at each doping and temperature.", "While one sign of carrier conducts, the coefficient depends on how the relaxation time changes with energy, and not on its length. The second set of values has scattering in proportion to the density of states, which in doped crystals missed measurements by more, nearly always falling short, and sometimes had the wrong sign.", "The highest power factor is sought among the dopings of 10¹⁷ to 10²¹ per cm³ that give the coefficient the carriers' own sign, and leave the Fermi level within 0.5 eV of the gap.", "Doping only moves the Fermi level in the static crystal's bands, which is crude at 10²¹ per cm³. Phonon drag and polarons are left out, and whether the crystal can be so doped or so heated isn't calculated.", "The remaining notes are on the crystal's structure and ground state.", "The gap in r²SCAN is typically 20 to 30% too narrow, by our tests."], "caution": "Some of these results are doubtful; see the notes after them.", "values": {"net_doping_per_cm3": [1e+18, 1e+19, 1e+20, 1e+21], "seebeck_coefficient_microvolt_per_K": {"300 K": [-399, -208, -66, null], "600 K": [-488, -293, -120, null], "900 K": [-542, -345, -162, null]}, "seebeck_coefficient_with_scattering_by_density_of_states_microvolt_per_K": {"300 K": [-355, -168, -41, null], "600 K": [-441, -247, -83, null], "900 K": [-491, -295, -117, null]}, "seebeck_coefficient_by_axis_microvolt_per_K": {"best conducting": {"300 K": [-399, -208, -66, null], "600 K": [-488, -293, -121, null], "900 K": [-542, -345, -162, null]}, "second": {"300 K": [-399, -208, -66, null], "600 K": [-488, -293, -120, null], "900 K": [-541, -345, -161, null]}, "third": {"300 K": [-399, -208, -66, null], "600 K": [-488, -293, -120, null], "900 K": [-542, -345, -162, null]}}, "conductivity_over_relaxation_time_1e18_per_ohm_m_s": {"300 K": [0.058, 0.58, 5.5, null], "600 K": [0.056, 0.56, 5.4, null], "900 K": [0.054, 0.54, 5.2, null]}, "conductivity_over_relaxation_time_by_axis_1e18_per_ohm_m_s": {"best conducting": {"300 K": [0.061, 0.61, 5.8, null], "600 K": [0.059, 0.59, 5.7, null], "900 K": [0.057, 0.57, 5.5, null]}, "second": {"300 K": [0.059, 0.58, 5.5, null], "600 K": [0.057, 0.57, 5.4, null], "900 K": [0.055, 0.55, 5.3, null]}, "third": {"300 K": [0.054, 0.54, 5.1, null], "600 K": [0.052, 0.52, 5.0, null], "900 K": [0.051, 0.5, 4.9, null]}}, "fermi_level_above_the_conduction_band_bottom_eV": {"300 K": [-0.05, 0.01, 0.16, null], "600 K": [-0.16, -0.04, 0.14, null], "900 K": [-0.3, -0.11, 0.12, null]}, "conductivity_mass_in_electron_masses": {"300 K": [0.49, 0.49, 0.51, null], "600 K": [0.5, 0.5, 0.52, null], "900 K": [0.52, 0.52, 0.54, null]}, "seebeck_mass_in_electron_masses": {"300 K": [0.48, 0.48, 0.48, null], "600 K": [0.48, 0.48, 0.49, null], "900 K": [0.48, 0.49, 0.49, null]}, "highest_power_factor_over_relaxation_time_1e10_W_per_m_K2_s": {"300 K": 2.8, "600 K": 7.8, "900 K": 14}, "doping_at_that_power_factor_per_cm3": {"300 K": 3e+19, "600 K": 8e+19, "900 K": 1e+20}, "seebeck_coefficient_at_that_power_factor_microvolt_per_K": {"300 K": -136, "600 K": -135, "900 K": -138}, "gap_of_these_bands_eV": 6.23}, "structure": {"cell": {"a": 6.98, "b": 9.558, "c": 9.653, "alpha": 60.55, "beta": 88.09, "gamma": 89}, "sites": [["Ca", "2i", 0.0022, 0.311, 0.3455], ["Ca", "2i", 0.2328, 0.749, 0.2477], ["Ca", "2i", 0.2442, 0.0077, 0.7556], ["Ca", "2i", 0.2665, 0.228, 1.006], ["Ca", "2i", 0.4958, 0.3563, 0.3006], ["As", "2i", 0.2258, 0.6283, 0.9735], ["As", "2i", 0.2631, 0.3891, 0.6303], ["As", "2i", 0.2632, 0.9737, 0.3959], ["O", "2i", 0.0509, 0.7679, 0.8981], ["O", "2i", 0.0515, 0.903, 0.3746], ["O", "2i", 0.0981, 0.2774, 0.7727], ["O", "2i", 0.2188, 0.5186, 0.879], ["O", "2i", 0.2161, 0.5191, 0.1737], ["O", "2i", 0.2116, 0.5877, 0.5324], ["O", "2i", 0.2575, 0.1745, 0.3125], ["O", "2i", 0.2789, 0.3125, 0.5065], ["O", "2i", 0.2956, 0.8757, 0.595], ["O", "2i", 0.4271, 0.9248, 0.2954], ["O", "2i", 0.4364, 0.7278, 0.9141], ["O", "2i", 0.4625, 0.3695, 0.7343], ["F", "2i", 0.2556, 0.9821, 0.0063]], "relaxed_in": "r²SCAN", "starting_structure": "a measured one from the Crystallography Open Database"}, "ground_state": {"method": "r²SCAN", "program": "dft", "energy_above_hull_meV_per_atom": 0, "magnetic_order": "none"}, "notes_on_the_results": {"notes": ["The bands are r²SCAN's, corrected by a fit to HSE06's own levels at 36 k-points. Near the edges the fit misses a point that is left out of it by about 2 meV, on average.", "The bands have a gap of 6.23 eV, against a gap of 5.07 eV in r²SCAN with spin–orbit coupling.", "Within 0.3 eV of their bottom, the conduction bands have minima at Γ (one valley).", "The sums count the calculated bands' states within 1.2 eV of the band edges, with BoltzTraP2's limit on the Fermi function's argument (fd._FD_XMAX) set to 60. For the second set, our script finds the mean squared velocity at each energy in bins of 0.005 meV, on up to eight randomly shifted k-meshes.", "BoltzTraP2 interpolated the bands from 1,092 k-points that symmetry leaves distinct, and misses further points near the edges by about 2 meV. The crystal's lattice planes lie up to 8.4 Å apart, so each k-point near a band edge was put on a line of 16 across the zone, at right angles to those planes. As a check, the sums were repeated with lines of half as many, and with a Fourier series that is smoother from one line to the next, each time with other random shifts. That changes the given tables of Seebeck coefficients and conductivities by 1% or less, with a coefficient's size taken as at least 86 μV/K and at most 500.", "A null Seebeck coefficient at one doping is where the Fermi level would lie over 0.5 eV beyond the gap, which wasn't calculated."]}, "run_times": {"this_property": ["r²SCAN+SOC single point with band energies, 7 runs (42 atoms, 24 k-points): from 48 s (bands at 6 k-points) to 1.8 min (bands at 42 k-points) on 16 vCPUs, summing to 10 min.", "Gaussian-process model of a hybrid's correction to the bands, 3 runs: 1 to 2 s each on 4 vCPUs, summing to 4 s.", "HSE06+SOC single point with band energies, 5 runs (42 atoms, 8 k-points, bands at 6 k-points, light settings): 2.1 to 6.4 min each on 32 vCPUs, summing to 22 min.", "r²SCAN+SOC single point with band energies, 21 runs (42 atoms, 24 k-points): from 1.9 min to 12 min (both of those: bands at 46 k-points) on 16 vCPUs (Intel Xeon), summing to 74 min.", "BoltzTraP2, band interpolation and Boltzmann transport, 3 runs (42 atoms, 31 bands): from 34 s (548 irreducible k-points) to 35 s (1,092 irreducible k-points) on 4 vCPUs (Intel Xeon), summing to 1.7 min.", "BoltzTraP2, band interpolation and search for valleys (42 atoms, 31 bands, 145 irreducible k-points): 3 s on 4 vCPUs (Intel Xeon).", "Together these used 34 vCPU-hours."]}}